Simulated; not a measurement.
{"material": "amorphous SiO₂/largely crystalline HfO₂ with an oxide layer of 75% Mg and 25% Sr", "family": "dipole layers between amorphous silica and largely crystalline hafnia", "design": {"dopant": "Sr", "codopant": "Mg", "share": 75}, "added_cations_1e14_per_cm2": {"Mg": 5.44, "Sr": 1.81}, "method": "Learned potentials made this structure. NEP89 quenched the two films, and PET-MAD relaxed them, and then, with every mass set to 25 u, melted the middle of the stack at 5000 K, held it at 3200 K for 4.5 ps, cooled it to 1400 K in 9 ps and then to 100 K, and relaxed it. r²SCAN at 500 eV (PAW, Γ point, dipole correction) then relaxed it for up to 12 steps, towards 0.12 eV/Å. Atoms tagged 0 stayed where the potentials put them, and those tagged 2 moved as one body. The undoped stacks' and crystalline oxides' values were calculated beforehand in the DFT code, with the same PAW files. A threshold shift is the vacuum step of a blank, which is the same stack with a layer of HfO₂, less this stack's.", "check_against_measurements": "This method missed its check: for six elements, differences between mean shifts were 0.32 V off, where 0.25 was allowed and predicting no change gives 0.44. That supports a large change's direction, and not its size. The other quantities are unchecked. Measured with Sr alone, in other stacks: the most negative of five caps of unknown dose (Kirsch et al., Applied Physics Letters, 2008), whose shifts were 0.25 to 0.6 V in size (Sivasubramani et al., VLSI Symposium 2007).", "limits": "There is no silicon channel, gate metal or fixed charge, and the layer was put at the interface by hand. The potentials have no explicit long-range electrostatics. PET-MAD's energies favour large dipoles more than r²SCAN's do, so it probably exaggerates differences between layers. The slab's free faces can set its gap. The melt's height is fixed by an assumed volume for each oxide, which the added thickness mostly repeats.", "note": "This is one small glass. Its step scatters from glass to glass by 0.6 to 1.2 V, depending on the layer, so only the mean of many is a prediction. A state's shares are as the DFT code divides it among the atoms, and another division would give other shares.", "zero_of_the_shifts": "The blank only adds HfO₂ to HfO₂, which should shift nothing, yet its vacuum step lies 0.26 ± 0.05 V from that of the stack with no layer, for an unknown cause. So the zero of these shifts is unsure by about that much, and those from the blank were mostly more negative than the measured ones.", "threshold_shift_of_all_cells_V": {"mean": -0.595, "standard_error": 0.08, "cells": 128, "mean_from_the_stack_with_no_layer": -0.33}, "r2SCAN": {"vacuum_step_hafnia_less_silica_eV": -0.487, "slab_gap_eV": 4.072, "highest_filled_state_shares": {"O": 0.93, "Si": 0.01, "Hf": 0.04, "Mg": 0.01, "Sr": 0.0}, "lowest_empty_state_shares": {"O": 0.41, "Si": 0.0, "Hf": 0.58, "Mg": 0.0, "Sr": 0.0}, "threshold_shift_V": 0.033, "largest_force_left_eV_per_angstrom": 0.1, "dopants": {"Mg": {"effective_coordination_number": 4.39, "oxygen_bond_angstrom": 2.031, "share_of_its_oxygens_on_Si": 0.39, "share_of_its_oxygens_on_Hf": 0.79}, "Sr": {"effective_coordination_number": 6.54, "oxygen_bond_angstrom": 2.63, "share_of_its_oxygens_on_Si": 0.54, "share_of_its_oxygens_on_Hf": 0.62}}, "Si_O_Si_bridges": 40, "oxygens_on_one_Si": 16, "O_O_bonds": 0}, "structure_from_the_learned_potentials": {"cell_angstrom": [10.5, 10.5, 29.0], "elements": "O O Si Si Si O O O Si O O Si O O Si O Si O Si Si O O O O O Si O Si O O O O Si O Si Si O O Si O O O O Si O O O O O O Si O O Si O O O O O O Si O Si O Si Si O O O Si Si O O O O O O O Hf O O Hf O Hf O Hf Hf O Hf O Hf Hf O O Hf O O O Hf O O O O O O Hf O O Hf O O Hf O O Hf O Hf O Hf O Hf Hf Hf O Hf O Hf O O O Hf O O O O O O O O O Hf O O Hf Mg Sr Sr Mg O Mg O O O Mg O O Mg O O Mg", "tags": "1110001110011001101110100001111000000010001001111010111100111110101110002211112111212211122112112221222112211121111121111221221112121211221111121111111111111111", "positions_angstrom": [[6.458, 8.606, 16.399], [9.781, 0.983, 10.716], [1.268, 6.362, 11.48], [5.177, 0.056, 7.192], [10.236, 8.836, 7.578], [8.065, 0.122, 8.891], [2.44, 1.509, 15.565], [4.097, 9.288, 10.775], [7.615, 3.232, 13.499], [1.141, 4.42, 7.971], [4.697, 5.555, 6.011], [1.659, 3.4, 11.828], [8.616, 4.242, 14.31], [2.021, 5.082, 5.606], [1.091, 3.98, 6.405], [2.542, 6.799, 12.38], [6.108, 8.41, 14.748], [6.965, 6.523, 7.154], [9.189, 10.133, 10.046], [4.836, 5.864, 9.362], [1.266, 6.374, 9.828], [5.476, 10.496, 8.755], [8.05, 6.704, 9.562], [4.266, 1.364, 6.793], [8.49, 2.088, 7.162], [3.159, 6.142, 6.137], [2.283, 10.496, 5.821], [5.198, 9.026, 9.636], [0.626, 2.415, 12.656], [1.646, 2.825, 10.279], [4.852, 7.487, 8.967], [9.384, 10.019, 6.782], [2.674, 8.983, 6.335], [4.204, 9.258, 6.912], [2.622, 1.268, 6.805], [8.585, 3.684, 6.818], [8.774, 4.814, 7.999], [2.877, 6.382, 7.724], [2.329, 1.4, 9.931], [6.706, 0.15, 6.585], [2.934, 7.616, 5.453], [1.292, 8.655, 7.166], [1.874, 0.174, 10.947], [8.154, 0.487, 7.313], [1.854, 2.555, 6.226], [8.839, 9.215, 11.38], [3.431, 5.115, 9.737], [4.486, 8.313, 14.568], [5.739, 5.959, 10.782], [9.471, 7.399, 7.385], [5.589, 3.268, 17.548], [7.084, 4.106, 6.227], [7.856, 6.941, 12.108], [9.741, 1.607, 12.231], [8.496, 2.644, 12.234], [6.52, 8.574, 10.47], [10.009, 3.853, 5.972], [5.543, 4.683, 8.375], [3.64, 0.239, 13.086], [0.048, 7.362, 11.73], [9.213, 7.956, 12.346], [4.047, 5.295, 14.259], [3.442, 0.088, 11.523], [2.164, 1.002, 8.365], [7.009, 7.058, 10.726], [2.068, 5.464, 8.787], [9.145, 6.989, 17.189], [3.865, 1.384, 10.548], [7.11, 1.931, 14.375], [8.352, 6.4, 8.017], [6.032, 5.204, 6.901], [10.206, 9.215, 9.158], [9.278, 3.423, 21.902], [1.772, 10.284, 21.284], [2.018, 1.78, 19.697], [9.544, 0.497, 13.381], [9.333, 7.656, 13.941], [1.862, 8.557, 15.466], [3.214, 8.684, 21.732], [5.068, 4.537, 16.689], [4.613, 0.502, 19.178], [5.532, 6.593, 16.688], [9.856, 8.767, 23.547], [5.875, 3.927, 20.672], [1.802, 1.689, 23.208], [2.983, 1.647, 21.546], [8.317, 0.336, 14.927], [4.883, 5.776, 20.735], [5.608, 10.168, 17.583], [4.032, 3.466, 21.698], [8.589, 1.504, 21.698], [2.885, 1.416, 17.452], [1.064, 6.004, 14.978], [6.713, 4.84, 22.443], [5.815, 10.462, 20.688], [1.162, 7.26, 17.65], [9.669, 7.117, 21.661], [7.115, 7.83, 23.474], [5.84, 6.704, 22.522], [6.523, 6.805, 14.814], [9.783, 10.258, 21.407], [1.407, 3.639, 21.409], [1.883, 8.735, 23.362], [9.865, 1.924, 19.917], [6.957, 9.521, 14.012], [0.529, 7.01, 23.122], [1.626, 6.899, 21.424], [6.675, 1.954, 20.87], [2.832, 8.456, 17.62], [2.225, 5.222, 19.552], [1.795, 5.114, 23.432], [8.542, 8.886, 17.797], [10.077, 5.333, 19.85], [2.071, 3.332, 17.615], [0.458, 0.092, 19.575], [9.382, 9.321, 16.025], [8.622, 5.327, 21.663], [4.789, 8.162, 18.178], [0.84, 3.613, 19.318], [4.826, 3.543, 18.966], [0.719, 6.988, 19.577], [2.926, 5.26, 21.723], [0.414, 3.472, 23.103], [1.705, 10.292, 18.004], [8.285, 8.627, 22.068], [9.798, 1.507, 23.39], [0.059, 7.563, 15.778], [7.638, 4.506, 20.046], [9.393, 0.164, 18.329], [7.282, 10.42, 22.066], [2.894, 6.775, 14.445], [9.819, 5.298, 23.443], [9.888, 3.696, 17.842], [5.299, 8.475, 21.285], [7.353, 7.058, 21.053], [10.01, 8.591, 19.352], [3.844, 6.85, 22.784], [4.21, 0.108, 21.97], [9.481, 1.73, 15.945], [6.735, 6.304, 18.166], [8.775, 1.986, 17.712], [2.572, 8.311, 19.728], [6.912, 9.42, 19.2], [0.59, 10.357, 22.996], [5.912, 7.341, 19.638], [4.528, 2.479, 14.287], [0.487, 3.482, 15.268], [8.452, 5.206, 18.324], [4.93, 1.896, 16.93], [4.595, 4.862, 12.439], [7.184, 3.234, 17.673], [6.282, 4.015, 13.02], [3.853, 10.054, 16.628], [2.951, 10.114, 14.816], [7.344, 0.453, 16.928], [3.474, 6.59, 16.714], [7.996, 5.996, 13.919], [3.12, 3.49, 12.455], [0.883, 4.826, 11.846], [3.29, 4.877, 17.872]]}, "structure_after_r2SCAN": {"cell_angstrom": [10.5, 10.5, 29.0], "elements": "O O Si Si Si O O O Si O O Si O O Si O Si O Si Si O O O O O Si O Si O O O O Si O Si Si O O Si O O O O Si O O O O O O Si O O Si O O O O O O Si O Si O Si Si O O O Si Si O O O O O O O Hf O O Hf O Hf O Hf Hf O Hf O Hf Hf O O Hf O O O Hf O O O O O O Hf O O Hf O O Hf O O Hf O Hf O Hf O Hf Hf Hf O Hf O Hf O O O Hf O O O O O O O O O Hf O O Hf Mg Sr Sr Mg O Mg O O O Mg O O Mg O O Mg", "tags": "1110001110011001101110100001111000000010001001111010111100111110101110002211112111212211122112112221222112211121111121111221221112121211221111121111111111111111", "positions_angstrom": [[6.236, 8.804, 16.272], [9.735, 1.052, 10.644], [1.142, 6.418, 11.383], [5.177, 0.056, 7.192], [10.236, 8.836, 7.578], [8.065, 0.122, 8.891], [2.039, 1.765, 15.438], [4.05, 9.316, 10.777], [7.388, 3.34, 13.297], [1.141, 4.42, 7.971], [4.697, 5.555, 6.011], [1.5, 3.476, 11.769], [8.379, 4.316, 14.154], [2.021, 5.082, 5.606], [1.091, 3.98, 6.405], [2.429, 6.842, 12.252], [5.919, 8.54, 14.635], [6.965, 6.523, 7.154], [9.188, 10.164, 10.019], [4.803, 5.881, 9.328], [1.225, 6.427, 9.742], [5.476, 10.496, 8.755], [8.026, 6.732, 9.541], [4.266, 1.364, 6.793], [8.49, 2.088, 7.162], [3.159, 6.142, 6.137], [2.283, 10.496, 5.821], [5.148, 9.045, 9.633], [0.45, 2.509, 12.576], [1.578, 2.859, 10.236], [4.804, 7.511, 8.941], [9.384, 10.019, 6.782], [2.674, 8.983, 6.335], [4.204, 9.258, 6.912], [2.622, 1.268, 6.805], [8.585, 3.684, 6.818], [8.774, 4.814, 7.999], [2.877, 6.382, 7.724], [2.271, 1.434, 9.926], [6.706, 0.15, 6.585], [2.934, 7.616, 5.453], [1.292, 8.655, 7.166], [1.794, 0.185, 10.895], [8.154, 0.487, 7.313], [1.854, 2.555, 6.226], [8.76, 9.287, 11.334], [3.409, 5.118, 9.734], [4.301, 8.327, 14.619], [5.683, 6.001, 10.737], [9.471, 7.399, 7.385], [5.176, 3.464, 17.36], [7.084, 4.106, 6.227], [7.78, 6.97, 12.037], [9.566, 1.722, 12.128], [8.321, 2.757, 12.055], [6.475, 8.599, 10.44], [10.009, 3.853, 5.972], [5.543, 4.683, 8.375], [3.433, 0.27, 13.078], [-0.062, 7.422, 11.661], [9.099, 8.011, 12.265], [3.892, 5.564, 14.214], [3.344, 0.099, 11.506], [2.164, 1.002, 8.365], [6.945, 7.079, 10.666], [2.068, 5.464, 8.787], [8.793, 7.11, 17.051], [3.792, 1.413, 10.57], [6.86, 2.03, 14.128], [8.352, 6.4, 8.017], [6.032, 5.204, 6.901], [10.206, 9.215, 9.158], [8.772, 3.646, 21.67], [1.266, 10.507, 21.051], [1.566, 1.997, 19.46], [9.339, 0.621, 13.274], [9.14, 7.785, 13.854], [1.514, 8.736, 15.266], [2.709, 8.907, 21.499], [4.666, 4.717, 16.495], [4.128, 0.718, 18.917], [5.102, 6.749, 16.404], [9.351, 8.991, 23.314], [5.385, 4.138, 20.48], [1.297, 1.912, 22.976], [2.478, 1.87, 21.313], [8.044, 0.473, 14.772], [4.384, 5.998, 20.488], [5.214, 10.386, 17.34], [3.526, 3.689, 21.465], [8.083, 1.728, 21.465], [2.495, 1.623, 17.353], [0.774, 6.158, 14.83], [6.207, 5.063, 22.21], [5.31, 10.678, 20.46], [0.797, 7.467, 17.466], [9.163, 7.341, 21.428], [6.609, 8.054, 23.241], [5.334, 6.927, 22.289], [6.375, 6.957, 14.693], [9.277, 10.482, 21.174], [0.902, 3.863, 21.176], [1.378, 8.958, 23.129], [9.41, 2.145, 19.656], [6.707, 9.637, 13.823], [0.023, 7.233, 22.889], [1.12, 7.122, 21.191], [6.167, 2.174, 20.64], [2.45, 8.675, 17.438], [1.744, 5.44, 19.339], [1.289, 5.338, 23.199], [8.09, 8.99, 17.594], [9.589, 5.524, 19.637], [1.65, 3.543, 17.434], [-0.034, 0.263, 19.339], [9.044, 9.453, 15.905], [8.116, 5.55, 21.43], [4.397, 8.38, 17.894], [0.36, 3.812, 19.087], [4.364, 3.73, 18.753], [0.249, 7.144, 19.35], [2.42, 5.483, 21.49], [-0.091, 3.695, 22.87], [1.266, 10.499, 17.797], [7.779, 8.85, 21.836], [9.293, 1.73, 23.157], [-0.248, 7.7, 15.667], [7.131, 4.727, 19.82], [8.854, 0.321, 18.166], [6.776, 10.644, 21.833], [2.608, 6.943, 14.351], [9.313, 5.521, 23.21], [9.446, 3.9, 17.602], [4.793, 8.698, 21.052], [6.85, 7.288, 20.816], [9.596, 8.786, 19.154], [3.339, 7.074, 22.551], [3.704, 0.331, 21.737], [9.174, 1.851, 15.804], [6.298, 6.525, 17.919], [8.345, 2.161, 17.509], [2.17, 8.527, 19.52], [6.442, 9.679, 18.984], [0.085, 10.58, 22.763], [5.415, 7.527, 19.397], [4.318, 2.55, 14.175], [0.21, 3.624, 15.177], [7.985, 5.375, 18.1], [4.546, 2.088, 16.731], [4.371, 5.046, 12.408], [6.768, 3.435, 17.469], [6.057, 4.137, 12.854], [3.431, 10.284, 16.423], [2.384, 10.434, 14.708], [6.923, 0.709, 16.641], [3.047, 6.753, 16.559], [7.807, 6.088, 13.841], [2.932, 3.623, 12.439], [0.711, 4.891, 11.716], [2.878, 5.071, 17.72]]}, "run_times": ["melt and quench of 2 cells with the learned potential PET-MAD, 64 runs (160 atoms): 2,382 to 5,599 s each on 4 vCPUs (AMD EPYC, Intel Xeon).", "r²SCAN relaxation, 128 runs (160 atoms): 110 to 929 s each on 16 vCPUs (AMD EPYC, Intel Xeon).", "HSE06 single point, 4 runs (160 atoms): 426 to 671 s each on 16 vCPUs (AMD EPYC)."]}